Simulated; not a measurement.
{"material": "amorphous SiO₂/largely crystalline HfO₂ with an oxide layer of 50% Dy and 50% Pa", "family": "dipole layers between amorphous silica and largely crystalline hafnia", "design": {"dopant": "Dy", "codopant": "Pa", "share": 50}, "added_cations_1e14_per_cm2": {"Dy": 3.63, "Pa": 3.63}, "method": "Learned potentials made this structure. NEP89 quenched the two films, and PET-MAD relaxed them, and then, with every mass set to 25 u, melted the middle of the stack at 5000 K, held it at 3200 K for 4.5 ps, cooled it to 1400 K in 9 ps and then to 100 K, and relaxed it. r²SCAN in our DFT code at 500 eV (PAW, Γ point, dipole correction) then relaxed it for up to 12 steps, towards 0.12 eV/Å. Atoms tagged 0 stayed where the potentials put them, and those tagged 2 moved as one body. The undoped stacks' and crystalline oxides' values were calculated beforehand in our DFT code, with the same PAW files. A threshold shift is the vacuum step of a blank, which is the same stack with a layer of HfO₂, less this stack's. The learned potential is poor for open 4f shells, so it melted Y in place of Dy, and only the DFT relaxation tells the two apart. There Dy is trivalent, with its 4f electrons held in the core, so their levels are left out of the gap.", "check_against_measurements": "This method missed its check: for six elements, differences between mean shifts were 0.32 V off, where 0.25 was allowed and predicting no change gives 0.44. That supports a large change's direction, and not its size. The other quantities are unchecked. Measured with Dy alone, in other stacks: about −0.25 V from a 1 nm cap, of which an unknown share reached the interface (Van Elshocht et al., Journal of Vacuum Science and Technology B 27, 209, 2009). No measured shift was compared for Pa.", "limits": "There is no silicon channel, gate metal or fixed charge, and the layer was put at the interface by hand. The potentials have no explicit long-range electrostatics. PET-MAD's energies favour large dipoles more than r²SCAN's do, so it probably exaggerates differences between layers. The slab's free faces can set its gap. The melt's height is fixed by an assumed volume for each oxide, which the added thickness mostly repeats.", "note": "This is one small glass. Its step scatters from glass to glass by 0.6 to 1.2 V, depending on the layer, so only the mean of many is a prediction. A state's shares are as our DFT code divides it among the atoms, and another division would give other shares.", "caution": "Some of these results are doubtful; see the notes after them.", "zero_of_the_shifts": "The blank only adds HfO₂ to HfO₂, which should shift nothing, yet its vacuum step lies 0.26 ± 0.05 V from that of the stack with no layer, for an unknown cause. So the zero of these shifts is unsure by about that much, and those from the blank were mostly more negative than the measured ones. This layer's mean shift is negative from the blank and positive from the stack with no layer, so the calculation doesn't show which way it moves a threshold.", "threshold_shift_of_all_cells_V": {"mean": -0.192, "standard_error": 0.068, "cells": 128, "mean_from_the_stack_with_no_layer": 0.073}, "r2SCAN": {"vacuum_step_hafnia_less_silica_eV": -3.203, "slab_gap_eV": 2.59, "highest_filled_state_shares": {"O": 0.95, "Si": 0.04, "Hf": 0.0, "Pa": 0.0, "Dy": 0.01}, "lowest_empty_state_shares": {"O": 0.14, "Si": 0.0, "Hf": 0.02, "Pa": 0.83, "Dy": 0.0}, "threshold_shift_V": 1.578, "largest_force_left_eV_per_angstrom": 0.108, "dopants": {"Dy": {"effective_coordination_number": 5.04, "oxygen_bond_angstrom": 2.21, "share_of_its_oxygens_on_Si": 0.56, "share_of_its_oxygens_on_Hf": 0.22}, "Pa": {"effective_coordination_number": 5.69, "oxygen_bond_angstrom": 2.186, "share_of_its_oxygens_on_Si": 0.35, "share_of_its_oxygens_on_Hf": 0.48}}, "Si_O_Si_bridges": 40, "oxygens_on_one_Si": 16, "O_O_bonds": 0}, "structure_from_the_learned_potentials": {"cell_angstrom": [10.5, 10.5, 30.0], "elements": "O Si O O O O O O O O O O O Si Si Si O O Si Si O O O O Si Si O Si Si O Si O Si O O O O Si O Si Si O O O Si O O O O O Si O O O O O O O Si O Si O Si O O Si Si Si Si O O O O Hf O O O Hf O O O Hf O O Hf O O Hf Hf O O Hf O O O O Hf O O O O Hf Hf O Hf O Hf Hf O Hf O O O Hf O O Hf O O Hf O O O Hf Hf O Hf O O O O Hf Hf O O Hf O O O O O Hf O O O O Pa Dy Pa O O O O O O Pa O O O Pa Dy Dy O O O O O Dy", "tags": "100110001110111100110010000011100110110001111101011010011110000111001100121121222111221122211111122121222221211212221121221121112212211221112221111111111111111111111111", "positions_angstrom": [[2.036, 4.424, 18.802], [8.002, 7.991, 6.272], [7.133, 3.147, 7.643], [7.799, 6.788, 9.831], [2.823, 5.438, 11.217], [8.863, 3.274, 5.736], [6.727, 7.056, 5.886], [1.797, 2.548, 8.722], [9.371, 8.265, 13.376], [8.755, 9.962, 15.289], [0.192, 6.636, 11.845], [3.029, 1.208, 6.808], [3.999, 8.373, 14.219], [2.796, 2.228, 14.236], [8.659, 2.895, 13.68], [8.479, 6.236, 16.9], [7.755, 9.486, 5.611], [6.931, 1.698, 5.386], [5.734, 3.31, 13.832], [0.281, 7.96, 12.671], [6.109, 5.636, 8.018], [7.339, 0.576, 7.747], [8.395, 2.627, 12.095], [2.779, 5.827, 8.624], [5.842, 5.8, 6.431], [6.678, 1.872, 8.514], [9.803, 2.257, 8.191], [6.895, 0.259, 6.188], [3.196, 9.379, 9.626], [0.766, 9.291, 11.736], [8.418, 8.535, 14.602], [10.271, 7.116, 8.404], [10.006, 3.238, 6.873], [2.551, 0.612, 14.278], [1.729, 3.058, 13.375], [5.298, 10.439, 6.19], [5.156, 6.02, 10.256], [7.145, 3.13, 11.172], [10.113, 4.796, 7.318], [2.876, 5.554, 7.024], [8.895, 7.682, 9.062], [6.937, 1.928, 10.099], [9.607, 2.005, 14.706], [3.456, 10.323, 10.89], [5.496, 5.14, 16.363], [1.457, 8.113, 13.789], [8.03, 8.326, 7.857], [5.545, 4.567, 14.84], [1.516, 6.285, 6.439], [0.12, 3.472, 10.479], [0.348, 9.75, 10.19], [4.183, 9.732, 8.356], [5.963, 3.516, 12.236], [0.881, 2.665, 6.224], [4.234, 6.1, 6.301], [9.474, 8.924, 9.952], [0.529, 10.344, 16.937], [1.599, 9.434, 9.196], [3.531, 6.236, 10.057], [3.01, 3.944, 6.831], [10.464, 6.344, 6.98], [6.355, 4.455, 5.616], [4.367, 0.51, 7.394], [7.274, 4.418, 10.22], [0.15, 0.844, 10.187], [6.578, 5.73, 9.573], [2.219, 2.569, 7.142], [7.271, 3.165, 6.03], [0.345, 2.294, 9.461], [3.417, 7.864, 10.184], [9.401, 7.14, 5.974], [5.075, 1.674, 8.296], [5.738, 2.237, 19.182], [9.139, 10.13, 24.186], [2.282, 9.856, 18.831], [7.335, 9.992, 20.658], [5.638, 8.666, 22.792], [9.123, 5.863, 20.395], [2.138, 0.889, 22.606], [2.139, 3.415, 22.794], [7.389, 0.924, 24.561], [5.869, 0.827, 17.32], [6.911, 9.409, 17.181], [9.046, 9.681, 18.768], [7.388, 7.548, 23.082], [3.887, 6.174, 24.553], [3.866, 9.975, 20.799], [3.74, 3.17, 18.873], [2.139, 10.132, 24.187], [3.89, 8.982, 24.613], [9.137, 0.884, 22.603], [5.545, 0.759, 20.59], [7.483, 2.025, 20.971], [7.123, 4.747, 20.296], [2.003, 1.924, 18.968], [7.476, 7.277, 20.868], [7.601, 3.069, 19.204], [3.889, 0.924, 24.557], [2.139, 8.665, 22.795], [2.364, 2.614, 15.786], [5.639, 6.141, 22.6], [2.185, 5.793, 20.387], [3.888, 2.299, 23.086], [9.138, 3.41, 22.797], [5.639, 4.883, 24.182], [7.386, 3.734, 24.612], [3.887, 7.55, 23.084], [0.407, 3.22, 19.296], [7.388, 8.982, 24.609], [3.868, 8.594, 19.234], [3.83, 2.046, 20.879], [0.39, 3.731, 24.612], [0.751, 7.657, 16.896], [5.64, 10.133, 24.186], [9.14, 8.661, 22.794], [0.386, 6.172, 24.562], [9.174, 0.45, 20.578], [3.887, 7.275, 20.97], [9.142, 6.134, 22.601], [2.131, 0.623, 20.504], [2.133, 6.138, 22.603], [3.889, 3.733, 24.612], [0.418, 4.737, 20.75], [7.257, 8.654, 19.115], [0.388, 7.544, 23.087], [0.417, 9.925, 20.572], [5.612, 6.045, 20.515], [1.684, 5.42, 14.773], [0.389, 8.981, 24.614], [7.388, 6.175, 24.553], [3.71, 8.854, 17.01], [2.138, 4.882, 24.185], [7.387, 2.297, 23.087], [0.189, 7.223, 20.584], [4.059, 4.769, 20.294], [0.389, 2.296, 23.086], [5.638, 3.416, 22.792], [7.454, 2.081, 17.24], [9.686, 5.261, 16.543], [9.219, 1.768, 19.086], [5.641, 0.89, 22.605], [9.139, 4.881, 24.186], [0.386, 0.922, 24.558], [9.187, 4.357, 19.002], [0.02, 2.673, 17.19], [6.898, 8.55, 14.054], [5.484, 8.57, 15.625], [0.999, 4.674, 11.938], [0.504, 3.936, 15.426], [4.066, 1.563, 17.604], [4.653, 6.51, 16.17], [8.646, 6.969, 18.443], [0.395, 1.983, 20.987], [9.534, 4.273, 13.738], [4.373, 2.454, 13.937], [9.302, 0.908, 16.675], [2.346, 7.212, 18.981], [4.817, 4.228, 17.504], [5.2, 0.218, 15.599], [0.476, 8.53, 18.631], [2.454, 7.245, 15.531], [2.856, 9.583, 12.774], [5.598, 7.382, 18.968], [7.169, 2.705, 14.356], [5.5, 10.033, 18.951], [7.032, 5.461, 16.918], [8.379, 7.419, 15.802], [2.617, 0.411, 16.607]]}, "structure_after_r2SCAN": {"cell_angstrom": [10.5, 10.5, 30.0], "elements": "O Si O O O O O O O O O O O Si Si Si O O Si Si O O O O Si Si O Si Si O Si O Si O O O O Si O Si Si O O O Si O O O O O Si O O O O O O O Si O Si O Si O O Si Si Si Si O O O O Hf O O O Hf O O O Hf O O Hf O O Hf Hf O O Hf O O O O Hf O O O O Hf Hf O Hf O Hf Hf O Hf O O O Hf O O Hf O O Hf O O O Hf Hf O Hf O O O O Hf Hf O O Hf O O O O O Hf O O O O Pa Dy Pa O O O O O O Pa O O O Pa Dy Dy O O O O O Dy", "tags": "100110001110111100110010000011100110110001111101011010011110000111001100121121222111221122211111122121222221211212221121221121112212211221112221111111111111111111111111", "positions_angstrom": [[1.935, 4.896, 18.758], [8.002, 7.991, 6.272], [7.133, 3.147, 7.643], [7.806, 6.796, 9.841], [2.824, 5.496, 11.207], [8.863, 3.274, 5.736], [6.727, 7.056, 5.886], [1.797, 2.548, 8.722], [9.319, 8.338, 13.488], [9.148, 10.11, 15.447], [0.101, 6.72, 11.928], [3.029, 1.208, 6.808], [3.978, 8.759, 14.264], [2.614, 2.548, 14.228], [8.485, 3.092, 13.731], [8.35, 6.617, 16.903], [7.755, 9.486, 5.611], [6.931, 1.698, 5.386], [5.623, 3.562, 13.797], [0.222, 8.054, 12.734], [6.109, 5.636, 8.018], [7.339, 0.576, 7.747], [8.321, 2.744, 12.159], [2.779, 5.827, 8.624], [5.842, 5.8, 6.431], [6.678, 1.872, 8.514], [9.803, 2.257, 8.191], [6.895, 0.259, 6.188], [3.181, 9.398, 9.611], [0.697, 9.349, 11.763], [8.432, 8.904, 14.668], [10.271, 7.116, 8.404], [10.006, 3.238, 6.873], [2.426, 0.929, 14.133], [1.558, 3.472, 13.43], [5.298, 10.439, 6.19], [5.158, 6.069, 10.252], [7.093, 3.174, 11.163], [10.113, 4.796, 7.318], [2.876, 5.554, 7.024], [8.895, 7.682, 9.062], [6.925, 1.948, 10.114], [9.461, 2.256, 14.768], [3.404, 10.37, 10.866], [5.494, 5.466, 16.273], [1.444, 8.191, 13.804], [8.03, 8.326, 7.857], [5.605, 4.894, 14.747], [1.516, 6.285, 6.439], [0.05, 3.469, 10.438], [0.325, 9.764, 10.181], [4.183, 9.732, 8.356], [5.875, 3.594, 12.195], [0.881, 2.665, 6.224], [4.234, 6.1, 6.301], [9.461, 8.931, 9.951], [0.453, 10.957, 17.221], [1.575, 9.429, 9.203], [3.542, 6.277, 10.032], [3.01, 3.944, 6.831], [10.464, 6.344, 6.98], [6.355, 4.455, 5.616], [4.367, 0.51, 7.394], [7.252, 4.444, 10.209], [0.157, 0.858, 10.198], [6.572, 5.759, 9.561], [2.219, 2.569, 7.142], [7.271, 3.165, 6.03], [0.34, 2.288, 9.438], [3.409, 7.894, 10.166], [9.401, 7.14, 5.974], [5.075, 1.674, 8.296], [5.631, 2.722, 19.11], [9.043, 10.599, 24.13], [2.235, 10.28, 18.812], [7.234, 10.477, 20.621], [5.543, 9.135, 22.736], [9.024, 6.337, 20.353], [2.043, 1.358, 22.55], [2.044, 3.883, 22.738], [7.294, 1.392, 24.505], [5.727, 1.347, 17.28], [6.936, 10.104, 17.085], [8.959, 10.155, 18.761], [7.292, 8.017, 23.026], [3.791, 6.643, 24.497], [3.808, 10.448, 20.756], [3.613, 3.615, 18.785], [2.043, 10.6, 24.131], [3.794, 9.451, 24.557], [9.041, 1.352, 22.546], [5.449, 1.238, 20.529], [7.385, 2.518, 20.904], [7.037, 5.23, 20.252], [1.876, 2.412, 18.976], [7.387, 7.773, 20.823], [7.499, 3.571, 19.108], [3.793, 1.393, 24.501], [2.043, 9.133, 22.739], [2.129, 2.796, 15.775], [5.544, 6.609, 22.544], [2.109, 6.246, 20.327], [3.793, 2.768, 23.03], [9.043, 3.878, 22.741], [5.543, 5.352, 24.126], [7.29, 4.202, 24.556], [3.792, 8.019, 23.028], [0.299, 3.696, 19.234], [7.292, 9.45, 24.553], [3.808, 9.033, 19.178], [3.739, 2.521, 20.835], [0.294, 4.2, 24.556], [0.765, 8.321, 16.821], [5.544, 10.601, 24.13], [9.045, 9.13, 22.738], [0.29, 6.641, 24.506], [9.087, 0.944, 20.528], [3.81, 7.733, 20.916], [9.046, 6.602, 22.545], [2.059, 1.083, 20.452], [2.037, 6.607, 22.547], [3.794, 4.202, 24.556], [0.324, 5.212, 20.698], [7.174, 9.172, 19.065], [0.293, 8.013, 23.031], [0.34, 10.404, 20.509], [5.539, 6.522, 20.458], [1.858, 5.588, 15.376], [0.294, 9.449, 24.557], [7.292, 6.644, 24.497], [3.703, 9.159, 17.021], [2.043, 5.351, 24.129], [7.292, 2.765, 23.031], [0.087, 7.701, 20.54], [3.997, 5.244, 20.172], [0.294, 2.764, 23.03], [5.543, 3.885, 22.735], [7.36, 2.534, 17.207], [9.656, 5.845, 16.443], [9.104, 2.253, 19.034], [5.546, 1.359, 22.549], [9.043, 5.35, 24.13], [0.291, 1.39, 24.501], [9.089, 4.856, 18.952], [-0.156, 3.182, 17.151], [6.97, 9.342, 14.127], [5.492, 9.03, 15.593], [0.947, 4.792, 11.737], [0.345, 4.312, 15.389], [3.871, 1.892, 17.676], [4.799, 6.913, 16.093], [8.553, 7.439, 18.385], [0.26, 2.451, 20.946], [9.261, 4.52, 13.844], [4.185, 2.869, 13.99], [9.178, 1.277, 16.738], [2.249, 7.666, 18.939], [4.673, 4.548, 17.314], [4.922, 0.612, 15.651], [0.406, 9.009, 18.616], [2.492, 7.575, 15.63], [2.742, 9.792, 12.759], [5.559, 7.848, 18.903], [6.984, 2.829, 14.37], [5.434, 10.484, 18.89], [7.003, 5.657, 16.998], [7.948, 7.771, 15.802], [2.554, 0.697, 16.53]]}, "notes_on_the_results": {"known_limit": "Where our DFT code holds a lanthanide's 4f shell in the core, it uses pslibrary's PAW files with an added f projector. That projector was set by agreement with VASP, so a repeat in VASP isn't wholly independent. "}, "run_times": ["melt and quench of 2 cells with the learned potential PET-MAD, 64 runs (168 atoms): 2,068 to 5,717 s each on 4 vCPUs (AMD EPYC, Intel Xeon).", "r²SCAN relaxation in our DFT code, 128 runs (168 atoms): 324 to 1,745 s each on 16 vCPUs (AMD EPYC, Intel Xeon).", "HSE06 single point in our DFT code, 4 runs (168 atoms): 558 to 1,203 s each on 16 vCPUs (AMD EPYC, Intel Xeon)."]}